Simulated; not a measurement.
{"formula": "C13H24N2O", "space_group": "P2/c", "property": "orbital make-up of the electronic states", "method": {"name": "r²SCAN+rVV10, with Löwdin's projections of the states", "program": "our DFT code", "known_error": "In our tests on 61 crystals, our DFT code and VASP agreed within 0.05 eV on a centre and 1 point on a share nine times in ten, but another choice of orbitals often changes a share by 10 to 60% of itself, and typically moves a centre by 0.1 eV, or by 0.3 for an early metal's d and 0.7 for a metal's p."}, "notes": ["Our DFT code projects the states on free atoms' orbitals, made orthogonal by Löwdin's method, and our own script averages over energy, so counts and shares are approximate.", "A shell's centre is the mean energy of the middle 80% of its filled states, over all its element's atoms, and its marks are the means around their 10% and 90% points. Its count includes its share of the bonds, so a formally empty shell has one too.", "What a shell has below the lowest energy that is counted, as in the 2s bands of N, O and F, is left out, so its count can be short.", "Energies are from the valence-band top, and states are counted down to −12 eV. A shell may have gaps between its marks, so its centre is a mean and needn't be a level. Weight in a distant band can pull a mark far out, and the centre too.", "The shares of the highest filled and the lowest empty state are means over any states that are degenerate with them. Those within 0.3 eV can differ, since a flatter band nearby can outweigh that state.", "The remaining notes are on the crystal's structure and ground state.", "In a crystal of molecules, the gap in r²SCAN+rVV10 was typically 35 to 45% narrower than by G₀W₀ in our tests."], "caution": "Some of these results are doubtful; see the notes after them.", "values": {"filled_shells": {"C 2p": {"electrons_per_atom": 2.9, "centre_eV": -4.69, "lower_mark_eV": -8.8, "upper_mark_eV": -2.2}, "H 1s": {"electrons_per_atom": 0.7, "centre_eV": -5.06, "lower_mark_eV": -9.9, "upper_mark_eV": -2.2}, "O 2p": {"electrons_per_atom": 4.8, "centre_eV": -2.83, "lower_mark_eV": -6.9, "upper_mark_eV": -0.8}, "N 2p": {"electrons_per_atom": 3.9, "centre_eV": -4.93, "lower_mark_eV": -9.9, "upper_mark_eV": -0.1}}, "shares_within_0.3_eV_of_the_valence_band_top_percent": {"N 2p": 74, "C 2p": 19, "H 1s": 3, "the rest": 4}, "shares_within_0.3_eV_of_the_conduction_band_bottom_percent": {"H 1s": 44, "C 2p": 15, "N 2p": 1, "the rest": 40}, "shares_of_the_highest_filled_state_percent": {"N 2p": 71, "C 2p": 23, "H 1s": 4, "the rest": 3}, "shares_of_the_lowest_empty_state_percent": {"H 1s": 42, "C 2p": 18, "N 2p": 1, "O 2p": 1, "the rest": 39}}, "structure": {"cell": {"a": 11.382, "b": 4.591, "c": 11.575, "beta": 97}, "sites": [["C", "2e", 0, 0.184, 0.25], ["C", "4g", 0.1443, 0.2895, 0.0101], ["C", "4g", 0.1727, 0.2206, 0.1398], ["C", "4g", 0.2388, 0.1697, 0.9402], ["C", "4g", 0.2966, 0.3287, 0.1866], ["C", "4g", 0.3616, 0.2808, 0.987], ["C", "4g", 0.3909, 0.2102, 0.1161], ["H", "4g", 0.0574, 0.2018, 0.9772], ["H", "4g", 0.0741, 0.4366, 0.7062], ["H", "4g", 0.1383, 0.527, -0.0007], ["H", "4g", 0.1696, -0.0159, 0.1515], ["H", "4g", 0.2165, 0.2262, 0.8486], ["H", "4g", 0.238, 0.0691, 0.4447], ["H", "4g", 0.2968, 0.4322, 0.6829], ["H", "4g", 0.3158, 0.2687, 0.2784], ["H", "4g", 0.3649, 0.518, 0.9754], ["H", "4g", 0.3967, -0.0271, 0.1273], ["H", "4g", 0.4285, 0.1883, 0.9372], ["H", "4g", 0.4778, 0.2977, 0.1496], ["O", "2e", 0, 0.9124, 0.25], ["N", "4g", 0.0852, 0.3434, 0.2068]], "relaxed_in": "r²SCAN+rVV10", "starting_structure": "a measured one from the Crystallography Open Database"}, "ground_state": {"method": "r²SCAN+rVV10", "program": "our DFT code", "energy_above_hull_meV_per_atom": 58, "magnetic_order": "none"}, "notes_on_the_results": {"notes": ["The rest of the states lies in shells that aren't named, such as most elements' outer s, or in no orbital, as between the atoms. At the conduction-band bottom it is so large that the named shells are a poor description.", "The remaining notes are on the crystal's structure and ground state.", "Its volume ends 7% smaller than in the measured structure from which it began. The calculation leaves out thermal and zero-point expansion."]}, "run_times": {"this_property": ["Our DFT code, r²SCAN+rVV10 single point with density of states (80 atoms, 54 k-points, 300-point k-mesh for the density of states): 1.8 min on 16 vCPUs (AMD EPYC)."]}}